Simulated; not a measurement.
{"formula": "Mg3Rh3Ga", "space_group": "Cmmm", "property": "relaxed structure and formation energy", "method": {"name": "r²SCAN", "program": "dft", "known_error": "On alloys and other crystals with few anions or none in our tests, it missed measured formation enthalpies by 0.05 eV per atom and volumes by 1.5% on average. Its competing phases and elements may have used any of our builds. Put on one zero, their energies agreed within 0.13 meV per atom in nine of ten, but about one magnetic run in fifty ended in another state."}, "notes": ["A learned potential took the relaxation's first steps, and DFT finished it. No distortion of lower symmetry was looked for, except any that an order of spins or orbitals brings, so the crystal may be unstable against one.", "The hull is built from a list of measured and predicted phases of these elements, in the same method. Most of those were relaxed by a learned potential and then loosely by DFT, which in a few left the potential's cell as it was.", "In our tests the cohesive energies of 22 transition metals missed by 0.4 eV per atom on average, and a compound carries its elements' errors in proportion.", "The states at the Fermi level are averaged over about 0.1 eV.", "A label such as Mg1 counts that element's sites, in the structure's order.", "The formation energy is relative to hcp Mg, fcc Rh and α-Ga.", "Our list of phases has no other structure of this formula, so none was compared."], "structure": {"cell": {"a": 8.358, "b": 8.914, "c": 6.096}, "sites": [["Mg", "4g", 0.2518, 0, 0], ["Mg", "4h", 0.2738, 0, 0.5], ["Mg", "4i", 0, 0.243, 0], ["Rh", "4k", 0, 0, 0.2588], ["Rh", "8m", 0.25, 0.25, 0.2612], ["Ga", "4j", 0, 0.2292, 0.5]], "relaxed_in": "r²SCAN", "before_relaxation": {"source": "a calculated one from the Alexandria database", "space_group": "Cmmm", "cell": {"a": 8.421, "b": 8.99, "c": 6.153}, "sites": [["Mg", "4g", 0.2532, 0, 0], ["Mg", "4h", 0.2737, 0, 0.5], ["Mg", "4i", 0, 0.2436, 0], ["Rh", "4k", 0, 0, 0.2568], ["Rh", "8m", 0.25, 0.25, 0.2605], ["Ga", "4j", 0, 0.2281, 0.5]]}}, "values": {"formation_energy_eV_per_atom": -0.574, "energy_above_hull_meV_per_atom": 28, "cohesive_energy_eV_per_atom": 4.04, "band_gap_eV": 0.0, "states_at_fermi_level_per_eV_per_atom": 0.28, "unenhanced_sommerfeld_coefficient_mJ_per_K2_per_mol_of_atoms": 0.66, "density_g_per_cm3": 6.6, "volume_Å3_per_atom": 16.22, "magnetic_order": "none", "dimensions_of_bonding": 3, "is_polar": false, "nearest_neighbours_Å": {"Rh–Ga": 2.52, "Mg–Rh": 2.63}, "neighbours": {"Mg1": "6 Rh (2 at 2.63 and 4 at 2.74 Å) and 6 Mg (2 at 3.02, 2 at 3.05 and 2 at 3.09 Å)", "Mg2": "6 Rh (4 at 2.67 and 2 at 2.72 Å), 2 Mg at 3.05 Å and 4 Ga at 3.07 Å", "Mg3": "6 Rh (4 at 2.63 and 2 at 2.68 Å), 4 Mg (2 at 3.02 and 2 at 3.09 Å) and 2 Ga at 3.05 Å", "Rh1": "2 Ga at 2.52 Å, 6 Mg (2 at 2.63, 2 at 2.68 and 2 at 2.72 Å) and 5 Rh (1 at 2.94 and 4 at 3.05 Å)", "Rh2": "2 Ga at 2.55 Å, 6 Mg (2 at 2.63, 2 at 2.67 and 2 at 2.74 Å) and 3 Rh (1 at 2.91 and 2 at 3.05 Å)", "Ga": "6 Rh (2 at 2.52 and 4 at 2.55 Å) and 6 Mg (2 at 3.05 and 4 at 3.07 Å)"}, "lowest_mixture_of_other_formulas": [{"formula": "MgRh2Ga", "space_group": "Fm-3m", "share_of_atoms": 0.571, "formation_energy_eV_per_atom": -0.731, "structure_is_from": "the Materials Project"}, {"formula": "Mg2Rh", "space_group": "I4/mmm", "share_of_atoms": 0.429, "formation_energy_eV_per_atom": -0.429, "structure_is_from": "the Materials Project"}], "energy_above_that_mixture_meV_per_atom": 28}, "notes_on_the_results": {"notes": ["The relaxed crystal is itself among the listed phases, one from Alexandria.", "No lower state came from starting with parallel spins.", "Its electrons could fill whole bands, but these overlap the next by at least 1.73 eV."]}, "run_times": {"relaxation_and_ground_state": ["The learned potential PET-MAD, first guess at the structure, which DFT may not use (14 atoms): 13 s on 4 vCPUs (AMD EPYC).", "r²SCAN single point, 5 runs (14 atoms): from 12 s (48 k-points, spin-polarised) to 65 s (144 k-points, spin-polarised, light settings) on 4 vCPUs, summing to 2.3 min.", "r²SCAN relaxation, 2 runs (14 atoms): 33 s (180 k-points, 5 steps) and 35 s (384 k-points, 3 steps) on 4 vCPUs (Intel Xeon 6975P-C).", "r²SCAN single point with band energies (14 atoms, 200 k-points, bands at 180 k-points): 33 s on 4 vCPUs (AMD EPYC).", "Together these used 17 vCPU-minutes."]}}